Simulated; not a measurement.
{"formula": "Ca3PtSb2", "space_group": "Pnma", "property": "Mössbauer parameters", "of": {"nucleus": "121Sb"}, "method": {"name": "r²SCAN+rVV10", "program": "dft", "known_error": "In our tests its isomer shifts missed 16 measured ones by 0.5 mm/s on average, and its quadrupole couplings missed 83 measured ones of various elements, three of them Sb's, by 10% in the median."}, "notes": ["The parameters are for atoms at rest. Velocities are for the γ ray of 37.13 keV. The coupling is eQVzz, for the ground level's tabulated quadrupole moment Q of −543 mb (Stone, IAEA, INDC(NDS)-0833, 2021). A site's number counts its element's sites in the structure's order.", "The isomer shift is against InSb, from the density at the nucleus by a straight line that is fitted to the measured shifts of 16 sites. In our tests that line put InSb itself at +0.47 mm/s, and not at zero. How well it ranks similar crystals hasn't been tested.", "Spin–orbit coupling is left out, which can move the gradients at and beside Pt and Sb. In our tests it moved some heavy elements' by next to nothing, and Bi's in Bi₂Se₃ by over half.", "Where the asymmetry is near 1, the signs and Vzz's axis say little.", "The remaining notes are on the crystal's structure and ground state.", "The ground state's band edges weren't searched for again with spin–orbit coupling, so its gap with that may be too wide. The ground state's two gaps alone don't show whether spin–orbit coupling has inverted the bands.", "Without spin–orbit coupling, a narrow gap in r²SCAN+rVV10 of a compound of Sb, Te, Hg or Tl can be too wide as well as too narrow."], "structure": {"cell": {"a": 12.231, "b": 4.546, "c": 11.789}, "sites": [["Ca", "4c", 0.0544, 0.25, 0.1219], ["Ca", "4c", 0.2303, 0.25, 0.7985], ["Ca", "4c", 0.3819, 0.25, 0.0488], ["Pt", "4c", 0.1225, 0.25, 0.3653], ["Sb", "4c", 0.3054, 0.25, 0.4977], ["Sb", "4c", 0.4924, 0.25, 0.8058]], "relaxed_in": "r²SCAN+rVV10", "starting_structure": "a calculated one from the Alexandria database"}, "values": {"sites": {"Sb1": {"isomer_shift_mm_per_s": 1.5, "quadrupole_coupling_mm_per_s": -5.96, "Vzz_1e21_V_per_m2": 13.6, "asymmetry": 0.95, "Vzz_axis": "at 14° to its shortest bond (to Pt)"}, "Sb2": {"isomer_shift_mm_per_s": 1.69, "quadrupole_coupling_mm_per_s": -5.59, "Vzz_1e21_V_per_m2": 12.8, "asymmetry": 0.87, "Vzz_axis": "along b"}}, "mean_isomer_shift_mm_per_s": 1.6}, "ground_state": {"method": "r²SCAN+rVV10", "program": "dft", "energy_above_hull_meV_per_atom": 6, "magnetic_order": "none"}, "notes_on_the_results": {"notes": ["By Löwdin's projections, Sb1's valence shell holds 1.58 s and 4.16 p electrons, of which the p orbital along the axis of Vzz holds 1.27 electrons, and the two across it 1.44 each on average; Sb2's valence shell holds 1.55 s and 4.08 p electrons, of which the p orbital along the axis of Vzz holds 1.27 electrons, and the two across it 1.40 each on average. These counts move charge from anions to cations, so they compare only between sites with like neighbours, and to about 0.03 electron. In our tests an imbalance of under 0.2 electron followed the gradient poorly. In a few test crystals an s electron was worth about −19 mm/s of shift, and a p electron +1."]}, "run_times": {"this_property": ["r²SCAN+rVV10 single point with electric field gradients, 2 runs (24 atoms): 24 s (144 k-points) and 66 s (288 k-points) on 16 vCPUs.", "r²SCAN+rVV10 single point (24 atoms, 144 k-points): 44 s on 16 vCPUs (Intel Xeon).", "Together these used 36 vCPU-minutes."]}}